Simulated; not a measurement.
{"stack_from_the_bottom_up": "Mo2N(001) | Ir(111)", "subject": "The electrical resistance and the adhesion of a clean, sharp join of two conductors, as at the floor of a via in a chip's wiring.", "series": ["Sharp joins with Mo2N(001) (what changes is the other conductor, and with it the match of the lattices)", "Sharp joins with Ir(111) (what changes is the other conductor, and with it the match of the lattices)"], "method": {"structure": "Plane-wave PAW r²SCAN in our DFT code, at 0 K, with a smooth cutoff centred on 570 eV and no spin–orbit coupling. The slab has 175 atoms and 109 Å², with vacuum beyond it and a dipole correction. Its crystals share one plane lattice, at which each bulk was relaxed along the normal. Each lead's outer planes keep that bulk's spacing, and the upper ones move as one block. The rest was relaxed with 8 k-points in the plane and 0.2 eV of Gaussian smearing, without spin.", "search": "The learned potentials PET-MAD-XS and PET-MAD proposed forms, in 1,935 relaxations and short anneals. Those varied each crystal's translation and twin, and the number of each lead's atoms at its face (by whole formula units), which come from or go to its bulk. The first, independent searches ended 0.02 and 0.07 J/m² over PET-MAD's lowest, and others went on from their forms, so a lower one may well exist. r²SCAN relaxed 8 forms, and the lowest that kept both leads' crystals whole is given. The faces, their terminations and orientation, and the repeat were chosen, and not searched. The interfaces were kept sharp, so mixing and reaction weren't tried.", "resistance": "Landauer transmission at zero bias between two semi-infinite perfect crystals, from plane-wave PAW DFT in our DFT code, in r²SCAN, PBEsol and LAK (the meta-GGA of Lebeda, Aschebrock and Kümmel), all on one structure. The junction's potential comes from a slab of 368 atoms, with about 15 Å or more of each crystal, k-points that span 38 Å or more, a Gaussian smearing of 0.1 eV and no search for lower electronic states. Each crystal's potential comes from a bulk run of its own. The plane waves fade out smoothly around 570 eV in r²SCAN, 480 eV in PBEsol and 570 eV in LAK. The conductance per area, G, is averaged over the electrons' energies at 300 K, with the atoms at rest, and is summed over 42 inequivalent k-points in r²SCAN, on a fixed mesh of 10×8. With G₁ and G₂ the perfect crystals' ballistic conductances, the specific resistance is 1/G − (1/G₁ + 1/G₂)/2, a formula that takes the arriving electrons' directions to be randomised. 1 fΩ m² is 10⁻¹⁵ Ω m².", "adhesion": "The work of adhesion parts two materials. A bare lead is left with a perfect, pure face, for which any atoms come from or go to its bulk. Each half keeps the stack's plane lattice, and was shaken and relaxed by r²SCAN, with no search for reconstructions. The energies are single points with 16 k-points and 0.15 eV of smearing, extrapolated to none, each with a search for lower electronic states, which tries other magnetic orders in r²SCAN only. PBEsol and RPBE use r²SCAN's structures, scaled evenly to their own mean volume of the two leads."}, "checks_and_errors": {"resistance": "This method missed its lab check. On sharp joins of 27 pairs of elemental metals, the main method differed from the resistances measured in cold, mostly sputtered multilayers by a factor of 1.8 on average, with 16 too high, and several off by over threefold. A magnet counted by a quarter of the sum of its two spins' resistances. Without the 4 pairs that mix most in those samples the mean factor was 1.6. Where two pairs' measurements differ by over 75%, it ordered them rightly 83% of the time. Through a layer of h-BN it was many orders of magnitude under the one measurement, whose transferred sheet may not have been in clean contact. We found no usable measurement for a conducting liner, a residue or a compound's join. As a second code, SIESTA with TBtrans repeated 88 of our smaller junctions in PBEsol, on the same structures and by the same formula. Of those, 53 had a liner or residue, and 81 were drawn at random. It gave no result on 2 more. It hadn't finished 2 more. Our DFT code's whole resistance differed from SIESTA's by a median 1.9%, and by at most 17%.", "adhesion": "Works of adhesion missed our lab check, on 12 similar pairs, nearly all with Cu. Clean cells at 0 K differed from the measurements, most of which were made hot, by 99% of their size on average (10 too high).", "our_tests_of_these_stacks": "In 12 stacks, longer leads with refined k-points moved the resistance by under 4%, but by 9% through graphene. In eight, denser k-points moved the work by under 1%. Relaxing 4 Å more of each lead moved the work by up to 3%, and the resistance by up to 4% in six joins and by 5, 9 and 21% through three crystalline films. In 12 joins drawn at random, a search of twice the effort from another seed found a form over 0.01 J/m² lower once, by 0.02 J/m². Another orientation can change both values far more. ", "limits": "A real join is often rough, mixed or contaminated. A small repeat has no widely spaced misfit dislocations, and fixes the crystals' orientation and strain."}, "layers_in_r²SCAN": {"lower Mo2N": {"crystal": "fcc metal with ordered N in half of its octahedral holes", "surface_cells": 6, "principal_strains_in_the_plane_percent": [1.6, -1.5], "strain_along_the_normal_percent": 0.5}, "upper Ir": {"crystal": "fcc", "surface_cells": 17, "principal_strains_in_the_plane_percent": [1.5, -1.6], "strain_along_the_normal_percent": 0.0, "least_angle_between_its_closest_rows_of_metal_atoms_and_those_of_the_crystal_below_deg": 4}, "atoms_added_to_the_lower_and_the_upper_lead's_perfect_face": [0, 0]}, "resistance": {"by_method": {"r²SCAN": {"specific_resistance_fOhm_m2": 2.36, "conductance_per_fOhm_m2": 0.3005, "perfect_crystal's_ballistic_conductance_per_fOhm_m2": {"lower Mo2N": 0.71, "upper Ir": 1.9}, "percent_of_channels_reflected": {"lower Mo2N": 57.7, "upper Ir": 84.2}, "percent_that_must_reflect_for_want_of_a_channel_at_the_same_wavevector_of_this_cell": {"lower Mo2N": 0.0, "upper Ir": 63.0}, "change_in_the_resistance_on_every_other_k_point_percent": 0.9}, "PBEsol": {"specific_resistance_fOhm_m2": 2.2, "conductance_per_fOhm_m2": 0.3177, "perfect_crystal's_ballistic_conductance_per_fOhm_m2": {"lower Mo2N": 0.729, "upper Ir": 1.92}, "percent_of_channels_reflected": {"lower Mo2N": 56.4, "upper Ir": 83.5}, "percent_that_must_reflect_for_want_of_a_channel_at_the_same_wavevector_of_this_cell": {"lower Mo2N": 0.0, "upper Ir": 62.0}, "change_in_the_resistance_on_every_other_k_point_percent": 0.1}, "LAK": {"specific_resistance_fOhm_m2": 2.48, "conductance_per_fOhm_m2": 0.2898, "perfect_crystal's_ballistic_conductance_per_fOhm_m2": {"lower Mo2N": 0.708, "upper Ir": 1.87}, "percent_of_channels_reflected": {"lower Mo2N": 59.1, "upper Ir": 84.5}, "percent_that_must_reflect_for_want_of_a_channel_at_the_same_wavevector_of_this_cell": {"lower Mo2N": 0.0, "upper Ir": 62.0}, "change_in_the_resistance_on_every_other_k_point_percent": 0.9}, "PBEsol+SOC": {"no_result": "It ran out of memory."}}, "range_across_methods_as_percent_of_their_mean": 11.7, "what_it_adds_to_a_via_of_10_by_10_nm_in_r²SCAN_ohm": 23.6, "specific_resistance_if_the_join_scattered_every_electron_at_random_from_r²SCAN's_leads_fOhm_m2": 0.966}, "adhesion": {"lower Mo2N | upper Ir": {"work_of_adhesion_J_m2": {"r²SCAN": 3.73, "PBEsol": 3.84, "RPBE": 2.94}, "work_functions_of_the_parted_faces_in_r²SCAN_eV": {"lower half": 3.67, "upper half": 5.56}}}, "other_low_forms": [{"r²SCAN_energy_over_the_given_form_J_m2": 0.024, "r²SCAN_specific_resistance_fOhm_m2": 2.2, "doubts": ["Some of these results are doubtful; see the notes after them."], "notes_on_the_results": {"doubts": ["In r²SCAN: a crystal's potential in the slab strays from its bulk's by over 0.15 eV somewhere, so the slab may be too short."]}}], "with_copper_for_comparison": {"Mo2N(001) | Cu(111)": {"specific_resistance_fOhm_m2": {"r²SCAN": 2.58, "PBEsol": 2.46, "LAK": 2.62}, "work_of_adhesion_J_m2": {"r²SCAN": 2.41, "PBEsol": 2.63, "RPBE": 1.76}}, "Cu(111) | Ir(111)": {"specific_resistance_fOhm_m2": {"r²SCAN": 0.486, "PBEsol": 0.488, "LAK": 0.503, "PBEsol+SOC": 0.496}, "work_of_adhesion_J_m2": {"r²SCAN": 3.39, "PBEsol": 3.57, "RPBE": 2.62}}}, "bonds_and_charges_in_r²SCAN": {"lower Mo2N | upper Ir": {"spacing_of_the_two_first_layers_A": 2.34, "their_ranges_of_heights_A": [0.45, 0.41], "pairs_of_the_two_materials": {"N-Ir": {"shortest_A": 2.78}, "Mo-Ir": {"shortest_A": 2.45, "within_3.43_A": {"per_nm2": 33.1, "mean_A": 2.8}}}, "atoms_at_the_interface": {"lower Mo2N": {"Mo": {"atoms": 12, "mean_bader_charge_e": 0.95, "mean_hirshfeld_moment_muB": 0.0}, "N": {"atoms": 4, "mean_bader_charge_e": -1.43, "mean_hirshfeld_moment_muB": 0.0}}, "upper Ir": {"Ir": {"atoms": 17, "mean_bader_charge_e": -0.27, "mean_hirshfeld_moment_muB": 0.0}}}}, "the leads' deeper relaxed planes": {"lower Mo2N": {"N": {"atoms": 14, "mean_bader_charge_e": -1.55, "mean_hirshfeld_moment_muB": 0.0}, "Mo": {"atoms": 24, "mean_bader_charge_e": 0.86, "mean_hirshfeld_moment_muB": 0.0}}, "upper Ir": {"Ir": {"atoms": 34, "mean_bader_charge_e": 0.0, "mean_hirshfeld_moment_muB": 0.0}}}, "net_bader_charge_e_per_nm2": {"lower Mo2N": 4.1, "upper Ir": -4.1}}, "notes": ["In r²SCAN, PBEsol and LAK: a crystal's potential in the slab strays from its bulk's by over 0.15 eV somewhere, so the slab may be too short.", "r²SCAN found moments of up to 0.3 μB in the stack, counting the slab's far faces. The other methods' single points lost them, so those moments may be an artefact of r²SCAN."], "structure": {"about": "The relaxed slab. Its first 36 atoms and its next 34 are perfect crystal, which the lower and the upper lead continue.", "cell_A": [[9.6582, 0.0, 0.0], [3.9764, 11.2589, 0.0], [0.0, 0.0, 33.0]], "atoms_A": [["Mo", 0.994, 2.815, 8.599], ["Mo", 4.876, 4.691, 8.599], ["Mo", 8.758, 6.568, 8.599], ["Mo", 2.982, 8.444, 8.599], ["Mo", 6.864, 10.321, 8.599], ["Mo", 6.77, 0.938, 8.599], ["N", 2.935, 3.753, 8.603], ["N", 6.817, 5.629, 8.603], ["N", 10.699, 7.506, 8.603], ["N", 4.923, 9.382, 8.603], ["N", 4.829, 0.0, 8.603], ["N", 8.711, 1.876, 8.603], ["Mo", 1.988, 5.629, 8.399], ["Mo", 5.87, 7.506, 8.399], ["Mo", 9.752, 9.382, 8.399], ["Mo", 0.0, 0.0, 8.399], ["Mo", 3.882, 1.876, 8.399], ["Mo", 7.764, 3.753, 8.399], ["Mo", 9.705, 4.691, 6.705], ["Mo", 3.929, 6.568, 6.705], ["Mo", 7.811, 8.444, 6.705], ["Mo", 11.693, 10.321, 6.705], ["Mo", 1.941, 0.938, 6.705], ["Mo", 5.823, 2.815, 6.705], ["N", 8.758, 6.568, 6.5], ["N", 2.982, 8.444, 6.5], ["N", 6.864, 10.321, 6.5], ["N", 6.77, 0.938, 6.5], ["N", 0.994, 2.815, 6.5], ["N", 4.876, 4.691, 6.5], ["Mo", 10.699, 7.506, 6.504], ["Mo", 4.923, 9.382, 6.504], ["Mo", 4.829, 0.0, 6.504], ["Mo", 8.711, 1.876, 6.504], ["Mo", 2.935, 3.753, 6.504], ["Mo", 6.817, 5.629, 6.504], ["Ir", 9.157, 10.594, 23.59], ["Ir", 2.574, -0.002, 23.59], ["Ir", 9.625, 0.66, 23.59], ["Ir", 7.018, 1.322, 23.59], ["Ir", 4.412, 1.985, 23.59], ["Ir", 1.805, 2.647, 23.59], ["Ir", 8.856, 3.309, 23.59], ["Ir", 6.25, 3.971, 23.59], ["Ir", 3.643, 4.634, 23.59], ["Ir", 10.694, 5.296, 23.59], ["Ir", 8.087, 5.958, 23.59], ["Ir", 5.481, 6.621, 23.59], ["Ir", 2.874, 7.283, 23.59], ["Ir", 9.925, 7.945, 23.59], ["Ir", 7.319, 8.607, 23.59], ["Ir", 4.712, 9.27, 23.59], ["Ir", 11.763, 9.932, 23.59], ["Ir", 10.649, 11.042, 25.811], ["Ir", 4.065, 0.445, 25.811], ["Ir", 1.459, 1.108, 25.811], ["Ir", 8.51, 1.77, 25.811], ["Ir", 5.903, 2.432, 25.811], ["Ir", 3.297, 3.094, 25.811], ["Ir", 10.348, 3.757, 25.811], ["Ir", 7.741, 4.419, 25.811], ["Ir", 5.135, 5.081, 25.811], ["Ir", 2.528, 5.744, 25.811], ["Ir", 9.579, 6.406, 25.811], ["Ir", 6.973, 7.068, 25.811], ["Ir", 4.366, 7.73, 25.811], ["Ir", 11.417, 8.393, 25.811], ["Ir", 8.811, 9.055, 25.811], ["Ir", 6.204, 9.717, 25.811], ["Ir", 13.255, 10.38, 25.811], ["Mo", 11.84, 10.413, 14.658], ["Mo", 1.822, 0.925, 14.673], ["Mo", 5.833, 2.792, 14.645], ["Mo", 9.57, 4.769, 14.691], ["Mo", 3.939, 6.514, 14.713], ["Mo", 8.039, 8.486, 14.714], ["N", 4.738, 0.092, 12.701], ["N", 8.708, 1.901, 12.662], ["N", 4.886, 4.666, 14.329], ["N", 8.793, 6.603, 14.357], ["N", 3.022, 8.459, 14.349], ["N", 6.824, 10.3, 14.42], ["Mo", 8.675, 1.879, 14.661], ["Mo", 3.026, 3.727, 14.59], ["Mo", 6.784, 5.61, 14.57], ["Mo", 10.837, 7.499, 14.584], ["Mo", 4.918, 9.352, 14.416], ["Mo", 4.563, 0.185, 14.782], ["Mo", 4.083, 11.136, 12.734], ["Mo", 3.772, 2.061, 12.738], ["Mo", 7.692, 3.884, 12.722], ["Mo", 1.98, 5.571, 12.745], ["Mo", 5.894, 7.543, 12.718], ["Mo", 9.861, 9.486, 12.789], ["N", 1.941, 0.977, 12.529], ["N", 5.827, 2.766, 12.526], ["N", 9.698, 4.68, 12.515], ["N", 3.936, 6.554, 12.531], ["N", 7.849, 8.474, 12.53], ["N", 11.778, 10.348, 12.461], ["Mo", 1.115, 2.904, 12.727], ["Mo", 4.878, 4.679, 12.339], ["Mo", 8.731, 6.549, 12.371], ["Mo", 3.039, 8.456, 12.341], ["Mo", 6.734, 10.249, 12.398], ["Mo", 6.688, 0.819, 12.791], ["Mo", 8.642, 1.856, 10.661], ["Mo", 2.935, 3.772, 10.719], ["Mo", 6.81, 5.629, 10.704], ["Mo", 10.682, 7.506, 10.742], ["Mo", 4.921, 9.367, 10.702], ["Mo", 8.725, 11.174, 10.646], ["N", 7.767, 3.748, 10.542], ["N", 1.977, 5.619, 10.571], ["N", 5.865, 7.507, 10.548], ["N", 9.774, 9.385, 10.585], ["N", 0.003, 0.032, 10.544], ["N", 3.895, 1.857, 10.544], ["Mo", 9.708, 4.695, 10.4], ["Mo", 3.924, 6.557, 10.414], ["Mo", 7.815, 8.45, 10.423], ["Mo", 11.715, 10.329, 10.367], ["Mo", 1.959, 0.935, 10.4], ["Mo", 5.812, 2.802, 10.408], ["Ir", 4.686, 9.26, 16.98], ["Ir", 11.728, 9.894, 17.053], ["Ir", 9.146, 10.499, 16.969], ["Ir", 2.561, 0.001, 17.017], ["Ir", 9.628, 0.596, 16.768], ["Ir", 6.986, 1.271, 16.638], ["Ir", 4.405, 2.029, 16.822], ["Ir", 1.791, 2.657, 16.742], ["Ir", 8.826, 3.318, 16.86], ["Ir", 6.239, 3.996, 16.924], ["Ir", 3.583, 4.693, 16.973], ["Ir", 10.658, 5.317, 16.905], ["Ir", 8.035, 5.899, 16.956], ["Ir", 5.449, 6.601, 16.896], ["Ir", 2.804, 7.257, 16.946], ["Ir", 9.869, 7.956, 16.947], ["Ir", 7.243, 8.584, 17.044], ["Ir", 6.154, 9.718, 19.228], ["Ir", 13.218, 10.376, 19.18], ["Ir", 10.615, 11.041, 19.174], ["Ir", 4.051, 0.432, 19.165], ["Ir", 1.426, 1.088, 19.159], ["Ir", 8.479, 1.743, 19.119], ["Ir", 5.872, 2.401, 19.111], ["Ir", 3.259, 3.065, 19.106], ["Ir", 10.325, 3.726, 19.114], ["Ir", 7.717, 4.392, 19.158], ["Ir", 5.107, 5.072, 19.162], ["Ir", 2.502, 5.732, 19.196], ["Ir", 9.557, 6.393, 19.166], ["Ir", 6.945, 7.036, 19.21], ["Ir", 4.332, 7.723, 19.185], ["Ir", 11.369, 8.371, 19.229], ["Ir", 8.751, 9.026, 19.223], ["Ir", 7.655, 10.158, 21.409], ["Ir", 5.046, 10.821, 21.409], ["Ir", 8.128, 0.219, 21.394], ["Ir", 5.525, 0.886, 21.388], ["Ir", 2.919, 1.545, 21.379], ["Ir", 9.969, 2.201, 21.36], ["Ir", 7.364, 2.857, 21.353], ["Ir", 4.755, 3.522, 21.359], ["Ir", 2.147, 4.186, 21.376], ["Ir", 9.202, 4.84, 21.383], ["Ir", 6.595, 5.497, 21.402], ["Ir", 3.993, 6.166, 21.403], ["Ir", 11.043, 6.816, 21.413], ["Ir", 8.437, 7.48, 21.414], ["Ir", 5.825, 8.148, 21.407], ["Ir", 3.213, 8.816, 21.402], ["Ir", 10.261, 9.486, 21.41]]}, "run_times": ["r²SCAN relaxation of a bulk crystal, in our DFT code (6 atoms): 12 s on 16 vCPUs (AMD EPYC).", "r²SCAN relaxation of a bulk crystal, in our DFT code (1 atoms): 6 s on 8 vCPUs (AMD EPYC).", "r²SCAN relaxation of the bulk crystals on their common plane lattice, in our DFT code (6 atoms): 75 s on 16 vCPUs (AMD EPYC).", "search for the stack's forms with the learned potentials PET-MAD-XS and PET-MAD, 8 runs (175 atoms): 818 to 2,843 s each on 16 vCPUs (AMD EPYC, Intel Xeon).", "r²SCAN relaxation of the stack, in our DFT code, 8 runs (174 to 178 atoms): 898 to 5,281 s each on 32 vCPUs (AMD EPYC, Intel Xeon).", "r²SCAN single point of a strained bulk crystal, in our DFT code, 2 runs (1 to 6 atoms): 139 to 224 s each on 16 vCPUs (Intel Xeon).", "r²SCAN single point, in our DFT code, 4 runs (85 to 175 atoms): 56 to 445 s each on one H100.", "r²SCAN relaxation of one of the parted halves, in our DFT code, 2 runs (85 to 90 atoms): 356 to 368 s each on 16 vCPUs (Intel Xeon).", "r²SCAN single point, in our DFT code, in which at least one calculation stopped for want of memory, 2 runs: 776 to 1,186 s each on 16 vCPUs (Intel Xeon).", "PBEsol relaxation of a bulk crystal, in our DFT code (6 atoms): 70 s on 16 vCPUs (Intel Xeon).", "PBEsol relaxation of a bulk crystal, in our DFT code (1 atoms): 5 s on 8 vCPUs (AMD EPYC).", "PBEsol single point, in our DFT code, in which at least one calculation stopped for want of memory: 180 s on 16 vCPUs (AMD EPYC).", "PBEsol single point, in our DFT code, 2 runs (90 to 175 atoms): 29 to 82 s each on one H100.", "RPBE relaxation of a bulk crystal, in our DFT code (6 atoms): 27 s on 16 vCPUs (AMD EPYC).", "RPBE relaxation of a bulk crystal, in our DFT code (1 atoms): 5 s on 8 vCPUs (AMD EPYC).", "RPBE single point, in our DFT code, in which at least one calculation stopped for want of memory: 291 s on 16 vCPUs (Intel Xeon).", "RPBE single point, in our DFT code, 2 runs (90 to 175 atoms): 32 to 76 s each on one H100.", "PBEsol single point, in our DFT code (85 atoms): 1,952 s on 16 vCPUs (Intel Xeon).", "RPBE single point, in our DFT code (85 atoms): 1,771 s on 16 vCPUs (Intel Xeon 6975P-C).", "r²SCAN transmission in our DFT code, 2 runs (368 atoms): 317 to 398 s each on one H100.", "PBEsol transmission in our DFT code (368 atoms): 295 s on one H100.", "LAK transmission in our DFT code (368 atoms): 385 s on one H100.", "transmission in our DFT code, with no result as it ran out of memory, 2 runs: 130 to 156 s each on one H100.", "PBEsol+SOC transmission in our DFT code, in which at least one calculation stopped for want of memory, 2 runs: 4 s each on 32 vCPUs (AMD EPYC, Intel Xeon)."]}